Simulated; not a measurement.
{"formula": "Zn5Al2S8", "space_group": "I-4m2", "property": "lattice thermal conductivity", "of": {"temperature_K": 600}, "method": {"name": "the phonons' Boltzmann equation with three-phonon, four-phonon and isotope scattering, and wave-like tunnelling between branches, on forces from r²SCAN", "program": "The DFT code, phono3py 4.13 and FourPhonon 1.3, with our own scripts for the force constants", "known_error": "In our test of r²SCAN near 300 K on 44 crystals that are bonded in three dimensions, it lay typically 13% above single crystals' measured values and 50% above polycrystals', and one in ten was off by a factor of 2."}, "notes": ["The crystal is taken as perfectly ordered, and any mixing of its elements on one kind of site, as in a solid solution, would usually lower the conductivity, and greatly if their masses differ widely.", "The conductivity is a mean over directions, for the perfect lattice as it is at 0 K, whether or not that survives to this temperature.", "The force constants were fitted to the forces in 92 randomly displaced supercells, with Born charges found by perturbation theory with r²SCAN.", "The strongest bonds set the cubic forces' share, which says little of a loosely held atom.", "The carriers' medians are weighted by the heat that each mode carries, and that of the free path needn't be the product of the other two. These medians follow whichever modes still carry the heat, so more scattering can raise them.", "Branches are counted from the lowest at each wavevector.", "The phonons' mesh has 490 wavevectors, and a listed mode's share of the heat is that of all its equivalent wavevectors together. The modes nearest Γ also stand for the longer waves that the mesh misses, so their shares, and those of the lowest frequencies, depend on the mesh.", "Tunnelling between branches is in the conductivity, and is left out of the shares of the heat and of the medians.", "An element's sites are numbered in the order in which the structure lists them.", "Wavevectors q are in the reciprocal axes of the conventional cell.", "The remaining notes are on the crystal's structure and ground state.", "The gap in r²SCAN is typically 20 to 30% too narrow, by our tests."], "structure": {"cell": {"a": 7.563, "c": 10.525}, "sites": [["Zn", "2a", 0, 0, 0], ["Zn", "8h", 0.2377, 0.7377, 0.25], ["Al", "4f", 0, 0.5, 0.0085], ["S", "8i", 0.2446, 0, 0.6147], ["S", "8i", 0.2554, 0, 0.1247]], "relaxed_in": "r²SCAN", "starting_structure": "a calculated one, made by putting other elements into a structure from the Materials Project or the Crystallography Open Database and relaxing it with the learned potential PET-OMat"}, "values": {"conductivity_W_per_m_K": 5.3, "conductivity_by_axis_W_per_m_K": {"a": 5.1, "b": 5.1, "c": 5.6}, "isotopically_pure_conductivity_W_per_m_K": 5.3, "conductivity_in_100_nm_grains_W_per_m_K": 2.9, "conductivity_by_axis_within_one_100_nm_grain_W_per_m_K": {"a": 2.8, "b": 2.8, "c": 3.0}, "frequency_below_which_heat_is_carried_in_100_nm_grains_cm-1": {"50%": 59, "90%": 105}, "percent_of_heat_by_the_lowest_three_branches_in_100_nm_grains": 73, "lattice_thermal_diffusivity_mm2_per_s": 2.6, "isochoric_heat_capacity_MJ_per_m3_K": 2.0, "heat_carriers": {"median_free_path_nm": 77, "median_speed_km_per_s": 3.0, "median_lifetime_ps": 22, "percent_of_heat_capacity_that_carries_half_the_heat": 0.53}, "frequency_below_which_heat_is_carried_cm-1": {"50%": 45, "90%": 88}, "percent_of_heat_by_frequency_cm-1": {"0 to 20": 4, "20 to 40": 38, "40 to 60": 30, "60 to 80": 15, "80 to 100": 6, "100 to 120": 3, "over 120": 4}, "percent_of_heat_by_branch": {"1": 35, "2": 24, "3": 25, "4": 3, "5": 2, "6": 1, "7 to 45": 9}, "modes_that_carry_the_most_heat": [{"branch": 3, "at": "q = (1/7, 0, 0)", "equivalent_wavevectors": 4, "frequency_cm-1": 35, "speed_km_per_s": 5.3, "lifetime_ps": 67, "percent_of_heat": 7.9}, {"branch": 3, "at": "q = (0, 0, 1/5)", "equivalent_wavevectors": 2, "frequency_cm-1": 32, "speed_km_per_s": 5.0, "lifetime_ps": 83, "percent_of_heat": 4.2}, {"branch": 1, "at": "q = (1/7, 0, 1/5)", "equivalent_wavevectors": 8, "frequency_cm-1": 24, "speed_km_per_s": 2.6, "lifetime_ps": 84, "percent_of_heat": 3.9}, {"branch": 1, "at": "q = (1/7, 0, 0)", "equivalent_wavevectors": 4, "frequency_cm-1": 16, "speed_km_per_s": 2.5, "lifetime_ps": 150, "percent_of_heat": 3.7}, {"branch": 2, "at": "q = (1/7, 0, 1/5)", "equivalent_wavevectors": 8, "frequency_cm-1": 27, "speed_km_per_s": 3.0, "lifetime_ps": 53, "percent_of_heat": 3.4}, {"branch": 3, "at": "q = (1/7, 0, 1/5)", "equivalent_wavevectors": 8, "frequency_cm-1": 53, "speed_km_per_s": 5.5, "lifetime_ps": 15, "percent_of_heat": 3.3}, {"branch": 3, "at": "q = (1/7, 1/7, 0)", "equivalent_wavevectors": 4, "frequency_cm-1": 45, "speed_km_per_s": 4.9, "lifetime_ps": 35, "percent_of_heat": 2.9}, {"branch": 1, "at": "q = (1/7, 1/7, 1/5)", "equivalent_wavevectors": 8, "frequency_cm-1": 27, "speed_km_per_s": 2.6, "lifetime_ps": 65, "percent_of_heat": 2.9}], "heat_capacity_weighted_anharmonic_linewidth_percent_of_frequency": 2.3, "cubic_forces_at_classical_thermal_displacements_percent_of_harmonic": 26, "four_phonon_percent_of_heat_carrying_phonons_scattering": 15, "tunnelling_percent_of_conductivity": 4}, "ground_state": {"method": "r²SCAN", "program": "dft", "energy_above_hull_meV_per_atom": 28, "magnetic_order": "none"}, "notes_on_the_results": {"notes": ["The conductivity would be 18% higher without four-phonon scattering, and unchanged in the relaxation-time approximation.", "Our own correction for the longest sound waves, which phono3py's mesh samples poorly, gives 17% of the conductivity.", "The grains' walls are taken to scatter every phonon. The conductivity in grains includes 0.21 W/(m K) of tunnelling, which was calculated again with the walls' scattering added to the modes' widths. The values by axis within one grain include tunnelling.", "Tunnelling isn't calculated again for the mean values without four-phonon scattering and with one isotope of each element, but is held at 0.21 W/(m K).", "By the fitted force constants, the lowest optical mode at Γ is 67 cm⁻¹, moving the atoms mostly perpendicular to c, with 73% of its kinetic energy on Zn (73% on Zn2) and 27% on S (20% on S1); and the lowest mode of the waves that double the cell, at q = (1/2, 0, 1/2), is 56 cm⁻¹, with 58% of its kinetic energy on Zn (43% on Zn2 and 15% on Zn1) and 34% on S (18% on S2 and 17% on S1). A mode can be low because its atoms are heavy, so these shares needn't show which atom is held most loosely.", "A separate calculation of its harmonic spectrum, by frozen waves, found no imaginary mode at its own wavevectors."]}, "run_times": {"this_property": ["Drawing of randomly displaced supercells: 2 s on 4 vCPUs (AMD EPYC).", "r²SCAN single point, 96 runs: from 7 s (45 atoms, 9 k-points) to 24 s (75 atoms, 12 k-points) on 16 vCPUs (AMD EPYC), summing to 22 min.", "r²SCAN DFPT permittivity and Born charges with their ground state (15 atoms, 75 k-points, further k-points of its own for the field's response): 31 s on 4 vCPUs (Intel Xeon Platinum 8488C).", "phono3py and FourPhonon, phonon Boltzmann transport with three-phonon scattering and randomly sampled four-phonon processes, after a fit of force constants to given forces (15 atoms, 490 three-phonon q-points): 2.4 min on 16 vCPUs (AMD EPYC).", "Together these used 6.5 vCPU-hours."]}}